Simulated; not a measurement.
{"material": "amorphous La₈₈Si₁₂ oxide", "nominal_atomic_percent": {"La": 34.38, "O": 60.94, "Si": 4.69}, "how_its_cells_were_made": "The learned potential PET-MAD-S 1.6 cooled 6 melts of about 99 atoms (starting temperature 3400 to 4100 K) at 75 to 91 K/ps, with its pressure corrected to DFT's, to 45% of their starting temperature, and then to 300 K in a few ps. VASP, in r²SCAN+rVV10 without spin, then relaxed each glass's atoms and volume at 0 K. Springs kept the hot anions from pairing. So fast a quench leaves more disorder than a real glass has, and the composition may really crystallise or unmix.", "cell": "Number 1 of 6. One cell's values scatter about the glass's.", "atoms_in_the_cell": {"La": 34, "O": 61, "Si": 5}, "structure": {"method": "A learned potential's quench, last relaxed in r²SCAN+rVV10 by our DFT code.", "cubic_cell_side_angstrom": 11.718, "positions_angstrom": {"La": [[3.33, 11.02, 5.22], [6.37, 0.3, 10.28], [1.55, 5.22, 1.63], [1.8, 1.69, 2.01], [8.81, 10.02, 8.62], [4.39, 2.9, 4.21], [3.57, 1.86, 7.79], [1.26, 4.46, 5.45], [10.77, 7.36, 11.4], [4.9, 9.3, 8.32], [10.53, 10.62, 5.59], [0.93, 8.77, 8.2], [7.04, 6.95, 9.7], [2.54, 11.22, 10.7], [7.97, 5.09, 1.27], [7.32, 4.91, 5.12], [9.83, 7.18, 3.46], [7.03, 8.73, 5.52], [9.93, 2.4, 7.68], [10.48, 3.42, 11.33], [4.51, 5.31, 7.27], [7.11, 1.14, 5.85], [3.47, 7.49, 11.18], [10.15, 2.77, 3.75], [7.66, 9.29, 0.56], [4.21, 3.3, 11.65], [7.02, 3.57, 9.15], [1.27, 4.69, 9.51], [7.28, 1.48, 1.79], [1.24, 9.24, 1.98], [10.49, 11.48, 0.35], [3.84, 7.36, 4.38], [4.61, 10.64, 2.1], [9.78, 6.57, 7.57]], "O": [[2.81, 9.13, 9.44], [8.21, 10.8, 6.46], [7.62, 5.42, 7.87], [4.83, 0.88, 6.07], [2.32, 2.07, 5.42], [10.84, 1.36, 10.05], [8.64, 11.09, 1.9], [4.74, 9.33, 5.95], [5.99, 6.8, 0.3], [0.36, 0.82, 3.87], [11.53, 2.31, 5.93], [3.38, 3.53, 2.11], [10.73, 9.27, 0.99], [9.19, 7.88, 9.69], [6.4, 9.45, 10.2], [10.92, 5.34, 0.78], [10.49, 8.9, 7.24], [7.18, 8.47, 7.77], [4.7, 3.32, 9.23], [3.24, 9.61, 0.56], [6.67, 2.67, 3.65], [8.25, 4.88, 10.73], [4.42, 11.64, 9.04], [10.71, 0.11, 7.8], [8.74, 7.23, 1.34], [2.36, 4.18, 7.62], [5.67, 6.63, 5.65], [1.13, 11.53, 6.11], [0.14, 10.61, 9.84], [4.76, 6.97, 9.04], [10.71, 4.23, 8.81], [3.9, 6.81, 1.94], [8.77, 3.05, 5.8], [3.61, 1.13, 0.23], [1.94, 8.02, 6.05], [1.46, 0.98, 8.84], [0.36, 6.84, 9.18], [8.65, 6.91, 5.39], [5.65, 3.53, 6.39], [6.74, 11.14, 3.75], [9.11, 4.9, 3.35], [8.89, 9.48, 3.96], [3.67, 0.72, 3.29], [2.85, 5.23, 11.13], [6.54, 2.53, 11.54], [6.28, 11.32, 0.71], [7.7, 1.52, 8.39], [1.04, 11.43, 0.97], [8.61, 11.0, 10.78], [1.28, 7.42, 0.57], [9.51, 2.24, 1.41], [9.11, 0.47, 4.2], [5.93, 8.45, 2.42], [1.01, 3.21, 0.12], [6.23, 5.8, 2.78], [11.64, 8.79, 4.36], [0.57, 3.69, 3.33], [11.5, 6.46, 5.76], [1.39, 6.76, 3.74], [3.05, 9.49, 3.52], [3.39, 5.02, 5.07]], "Si": [[0.92, 1.25, 5.34], [5.52, 6.95, 1.87], [11.7, 0.34, 9.09], [8.33, 10.93, 3.48], [0.76, 7.57, 5.03]]}}, "density": {"method": "The volume that VASP's r²SCAN+rVV10 gave after the learned potential's quench.", "known_error": "It was 4% from the measured density (root mean square) in 45 oxide glasses and dense films.", "g_per_cm3": 6.03}, "thermal_conductivity": {"method": "Calculated by the harmonic theory of Allen and Feldman, in r²SCAN+rVV10 without spin, by our plane-wave PAW DFT code. That relaxed the cell's atoms again at its volume, to 0.003 eV/Å, and found its force constants by perturbation theory, at 500 eV and Γ. They were interpolated to 4×4×4 wavevectors, with the long-ranged forces of the Born charges. A mode's diffusivity sums its couplings to the others by the heat flux, and we gave that sum's delta function a Gaussian's standard deviation of 0.82 meV, which is four spacings of the lower half of the modes. The modes have Bose–Einstein statistics, and the structure is frozen at every temperature. Anharmonicity, the long free paths of sound waves, any electrons' heat and a film's interfaces are left out.", "known_error": "It usually reads low, and it failed its check on films. For about 55 bulk oxide glasses at room temperature, it gave a median 0.8 of the measured value, and 0.65 to 1.1 for eight in ten. About a quarter of those were measured as diffusivities, which we multiplied by our own heat capacities. For 19 oxide and nitride films the median was 0.8 too, but that range was 0.5 to 1.6, and it predicted the changes between one laboratory's films no better than assuming none. In–Zn and In–Ga–Zn oxides read 0.45 to 0.75, and no oxide of Hf or Zr could be checked. Other temperatures are nearly unchecked, and the cold values can be much lower still, as Si₃N₄'s was at 100 K.", "at_300_k_w_per_m_k": 0.723, "along_x_y_and_z_at_300_k_w_per_m_k": [0.731, 0.732, 0.706], "by_temperature_w_per_m_k": {"100 K": 0.435, "150 K": 0.56, "200 K": 0.639, "250 K": 0.69, "300 K": 0.723, "400 K": 0.762, "500 K": 0.782, "600 K": 0.794}}, "dielectric_response": {"method": "Perturbation theory in r²SCAN+rVV10 by our DFT code, on a shifted 2×2×2 mesh, with the ions' part from the harmonic modes at Γ. One soft mode can dominate that part in a cell.", "known_error": "These weren't themselves checked against measurements. In 356 oxide cells both constants were a median 2% above those of a method in VASP, whose static constant erred by about 25% against measured oxides. That one was 1.6 to 1.8 times too high for five of nine films with much La or Zr, and only 0.4 to 0.6 of the four highest measured constants, those of Nb₂O₅, SrTa₂O₆, LaLuO₃ and a bismuth borate.", "electronic_dielectric_constant": 4.14, "static_dielectric_constant": 23.4, "mean_born_charges_e": {"La": 4.06, "O": -2.52, "Si": 3.08}}, "run_times": ["r²SCAN+rVV10 relaxation, perturbation theory with a field and Allen–Feldman sums in our DFT code (100 atoms): 672 s on 16 vCPUs (AMD EPYC)."]}